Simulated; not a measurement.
{"layers_of": "BH", "formula": "BH", "series": "Only the coverage changes.", "face": "Pt(111)", "about": "Part of a network of reactions for the thermal atomic layer deposition of Pt on itself. The slab was cut from the crystal at rev-vdW-DF2's lattice (a = 3.954 Å), and is 6.8 Å thick, with its lowest 50% of atoms held. In rev-vdW-DF2's tests of this slab with Cl, CO and an adatom, a finer k-mesh than the energies' moved an energy of adsorption by up to 0.02 eV (1.5%), a wider cell (where the site was the same) by 0.03 eV (1.7%), and more held layers by 0.04 eV (2.7%), where the percentages are of those energies' mean size.", "method": "Plane-wave PAW DFT in our DFT code. rev-vdW-DF2 made the structures and vibrations, from starts that learned potentials proposed, and r²SCAN+rVV10, optB88-vdW and RPBE are single points on those structures. optB88-vdW is close kin to rev-vdW-DF2, so their agreement shows little. RPBE has no dispersion, so it binds large fragments too weakly, to the slab and to each other. A star marks what is adsorbed. Energies are electronic, with no zero-point energy unless they say so. PET-MAD ran with D3 dispersion. The slab is Pt76, with its lowest 38 atoms held, in a cell of 1.29 nm² by 25 Å, with a dipole correction. Its k-mesh is 2×2 shifted for structures and 3×3 shifted for energies, which are extrapolated from a Gaussian smearing of 0.2 eV. Each energy had a search for lower electronic states. rev-vdW-DF2's also tested for a magnet, and the other methods have spin only where it found one. Each layer is the lowest that was found with every copy whole and touching the slab, and with no atom of the slab over about 1.8 Å from its site. It has to repeat with the cell, so an order that doesn't fit is missed. Copies may not come within bonding distance, of about 1.25 single bonds, except by metal, Si or B atoms, or as bare P. Nothing here tests a layer against breaking up, or against a compound of the film.", "known_errors": ["Against 9 binding energies of H, O and small molecules on Ru, Rh and Ir, derived from measurements, the mean absolute error was 0.33 eV (29% of the mean size) in rev-vdW-DF2, 0.49 (43%) in r²SCAN+rVV10, 0.33 (29%) in optB88-vdW and 0.29 (25%) in RPBE. In rev-vdW-DF2, all of them were too strong. RPBE's error is mostly that of NH₃ and two alkanes, which it binds too weakly or not at all. In rev-vdW-DF2, 7 differences between them of over 0.2 eV (0.61 on average) were 25% off, and 100% had the right sign. So rev-vdW-DF2 missed our pass mark (0.2 eV and 25%, with differences under 50% off and 85% right in sign). Trends between faces are barely tested. No measured case had a halogen, a precursor or a large ligand, or was on Mo or a compound.", "Against the 7 densest layers seen in vacuum on Ru and Rh, the mean absolute error was 0.10 of a layer (17% of the mean size) in rev-vdW-DF2, 0.14 (23%) in r²SCAN+rVV10, 0.10 (17%) in optB88-vdW and 0.08 (14%) in RPBE. Ours end where one more molecule binds by under 30 kT, partly at assumed temperatures, and Cl's and Br's were 56% and 31% too dense in rev-vdW-DF2, though slow sticking may limit the measured ones. Against 2 measured falls of binding with coverage on Ru, the mean absolute error was 0.18 eV (41% of the mean size) in rev-vdW-DF2, 0.15 (34%) in r²SCAN+rVV10, 0.18 (40%) in optB88-vdW and 0.07 (16%) in RPBE. So rev-vdW-DF2 met our pass mark (20% in the layers, and 0.2 eV and 50% in the falls). No measured case was of a large ligand, or on Mo or a compound.", "For 42 random fragments and faces, a search twice as long from another seed differed by 0.010 eV a copy on average over 216 counts (4% of their mean change with coverage), and 0.24 at worst, where no atom of the slab had moved by over 0.8 Å. Where one had, it was 0.037 eV a copy on average over 69 counts (11% of their mean change with coverage), and 0.23 at worst.", "In 54 random cases with no spin in the narrower cells, VASP's r²SCAN+rVV10 gave the changes in a copy's mean energy with coverage within 0.011 eV of this program's on average (2.4% of their mean size), and 0.05 eV at worst."], "search": "At each count the learned potential PET-MAD began 64 to 96 relaxations, of ordered and random arrangements and of changes to the lowest. Another learned potential also ranked the lowest, with short anneals. DFT relaxed up to 4 of each count, and a lower one may exist.", "reaction": "BH3(g) → BH* + H2(g)", "how_to_read": "A further copy's energy is the mean for those added since the row before. Structures have z from the clean slab's highest atom. Distances between copies leave out H. Only the last listed copy vibrates, with everything else still, and it needn't be a typical one.", "clean_face_in_rev-vdW-DF2": {"sides_Å": [[12.19, 0.0], [-6.09, 10.55]], "repeats_of_its_smallest_cell": 19, "work_function_eV": 5.95, "highest_atoms_Å": "Pt -1.60 6.85 -2.30; Pt -1.92 9.63 -2.30; Pt 1.61 0.18 -2.30; Pt 1.29 2.96 -2.30; Pt 0.96 5.74 -2.30; Pt 0.64 8.51 -2.30; Pt 3.85 1.85 -2.30; Pt 3.53 4.63 -2.30; Pt 3.21 7.40 -2.30; Pt 2.89 10.18 -2.30; Pt 6.42 0.74 -2.30; Pt 6.10 3.52 -2.30; Pt 5.78 6.29 -2.30; Pt 5.45 9.07 -2.30; Pt 8.66 2.40 -2.30; Pt 8.34 5.18 -2.30; Pt -4.17 7.96 -2.30; Pt 11.23 1.29 -2.30; Pt -1.28 4.07 -2.30; Pt -3.20 6.67 0.00; Pt -3.52 9.45 0.00; Pt 0.01 0.00 0.00; Pt -0.31 2.78 0.00; Pt -0.63 5.56 0.00; Pt -0.96 8.34 0.00; Pt 2.25 1.67 0.00; Pt 1.93 4.45 0.00; Pt 1.61 7.23 0.00; Pt 1.29 10.01 0.00; Pt 4.82 0.56 0.00; Pt 4.50 3.34 0.00; Pt 4.18 6.12 0.00; Pt 3.86 8.89 0.00; Pt 7.06 2.23 0.00; Pt 6.74 5.01 0.00; Pt 6.42 7.78 0.00; Pt 9.63 1.12 0.00; Pt 9.31 3.89 0.00"}, "layers": [{"copies": 1, "per_nm²": 0.8, "each_further_copy_eV": {"rev-vdW-DF2": -2.34, "r²SCAN+rVV10": -2.52, "optB88-vdW": -2.23, "RPBE": -2.02, "range": "0.50 eV, 22% of their mean size (0.29 eV without RPBE)", "signs": "agree"}, "in_rev-vdW-DF2": {"copies_by_their_bonds": {"B to 3 Pt": 1}, "bonds_to_the_slab_Å": {"B–Pt": "2.08 to 2.09"}, "mean_bader_charge_e": 0.5, "work_function_eV": 5.91, "largest_move_of_a_slab_atom_Å": 0.13, "the_last_copy's_wavenumbers_cm-1": "343 344 565 593 599 2542", "structure_Å": "B 7.38 6.49 1.42; H 7.38 6.49 2.62"}}, {"copies": 3, "per_nm²": 2.3, "each_further_copy_eV": {"rev-vdW-DF2": -2.3, "r²SCAN+rVV10": -2.46, "optB88-vdW": -2.18, "RPBE": -1.96, "range": "0.50 eV, 22% of their mean size (0.28 eV without RPBE)", "signs": "agree"}, "mean_of_all_copies_eV": {"rev-vdW-DF2": -2.31, "r²SCAN+rVV10": -2.48, "optB88-vdW": -2.2, "RPBE": -1.98}, "in_rev-vdW-DF2": {"copies_by_their_bonds": {"B to 3 Pt": 3}, "bonds_to_the_slab_Å": {"B–Pt": "2.08 to 2.09"}, "to_the_nearest_other_copy_Å": "5.61 to 5.82", "mean_bader_charge_e": 0.51, "work_function_eV": 5.83, "largest_move_of_a_slab_atom_Å": 0.12, "the_last_copy's_wavenumbers_cm-1": "343 349 555 592 593 2536", "structure_Å": "B -1.59 6.85 1.38; H -1.59 6.85 2.58; B 4.50 10.37 1.42; H 4.51 10.36 2.62; B 6.09 3.50 1.37; H 6.08 3.50 2.58"}}, {"copies": 6, "per_nm²": 4.7, "each_further_copy_eV": {"rev-vdW-DF2": -2.15, "r²SCAN+rVV10": -2.3, "optB88-vdW": -2.03, "RPBE": -1.79, "range": "0.51 eV, 25% of their mean size (0.27 eV without RPBE)", "signs": "agree"}, "mean_of_all_copies_eV": {"rev-vdW-DF2": -2.23, "r²SCAN+rVV10": -2.39, "optB88-vdW": -2.11, "RPBE": -1.89}, "in_rev-vdW-DF2": {"copies_by_their_bonds": {"B to 3 Pt": 6}, "bonds_to_the_slab_Å": {"B–Pt": "2.06 to 2.14"}, "to_the_nearest_other_copy_Å": "3.00 to 4.77", "mean_bader_charge_e": 0.51, "work_function_eV": 5.71, "largest_move_of_a_slab_atom_Å": 0.18, "the_last_copy's_wavenumbers_cm-1": "312 370 564 606 644 2549", "structure_Å": "B 3.55 4.63 1.39; H 3.56 4.63 2.59; B -1.24 4.16 1.48; H -1.23 4.20 2.68; B 7.63 3.69 1.47; H 7.58 3.70 2.67; B -4.16 7.99 1.39; H -4.15 7.99 2.59; B 0.67 8.54 1.38; H 0.67 8.53 2.58; B 11.21 1.17 1.44; H 11.18 1.12 2.64"}}, {"copies": 9, "per_nm²": 7.0, "each_further_copy_eV": {"rev-vdW-DF2": -2.0, "r²SCAN+rVV10": -2.15, "optB88-vdW": -1.88, "RPBE": -1.63, "range": "0.52 eV, 27% of their mean size (0.27 eV without RPBE)", "signs": "agree"}, "mean_of_all_copies_eV": {"rev-vdW-DF2": -2.16, "r²SCAN+rVV10": -2.31, "optB88-vdW": -2.03, "RPBE": -1.8}, "in_rev-vdW-DF2": {"copies_by_their_bonds": {"B to 3 Pt": 9}, "bonds_to_the_slab_Å": {"B–Pt": "2.06 to 2.13"}, "to_the_nearest_other_copy_Å": "2.95 to 3.33", "mean_bader_charge_e": 0.5, "work_function_eV": 5.61, "largest_move_of_a_slab_atom_Å": 0.22, "the_last_copy's_wavenumbers_cm-1": "308 358 572 640 655 2561", "structure_Å": "B 1.06 5.74 1.43; H 1.12 5.75 2.63; B -4.10 8.03 1.48; H -4.07 8.07 2.68; B 2.99 10.17 1.44; H 3.04 10.18 2.64; B -2.17 5.39 1.53; H -2.18 5.42 2.73; B 3.89 1.90 1.48; H 3.92 1.97 2.68; B 5.69 6.26 1.48; H 5.65 6.24 2.68; B -0.32 9.76 1.49; H -0.34 9.71 2.69; B 0.59 1.45 1.47; H 0.54 1.44 2.67; B 7.66 3.61 1.50; H 7.62 3.59 2.70"}}, {"copies": 12, "per_nm²": 9.3, "each_further_copy_eV": {"rev-vdW-DF2": -1.75, "r²SCAN+rVV10": -1.87, "optB88-vdW": -1.59, "RPBE": -1.32, "range": "0.55 eV, 34% of their mean size (0.28 eV without RPBE)", "signs": "agree"}, "mean_of_all_copies_eV": {"rev-vdW-DF2": -2.05, "r²SCAN+rVV10": -2.2, "optB88-vdW": -1.92, "RPBE": -1.68}, "in_rev-vdW-DF2": {"copies_by_their_bonds": {"B to 3 Pt": 12}, "bonds_to_the_slab_Å": {"B–Pt": "2.06 to 2.14"}, "to_the_nearest_other_copy_Å": "2.79 to 2.88", "mean_bader_charge_e": 0.49, "work_function_eV": 5.51, "largest_move_of_a_slab_atom_Å": 0.21, "the_last_copy's_wavenumbers_cm-1": "344 362 569 637 709 2561", "structure_Å": "B 8.67 2.37 1.51; H 8.65 2.37 2.70; B 3.10 7.34 1.46; H 3.05 7.35 2.65; B 8.36 5.17 1.49; H 8.36 5.17 2.69; B -1.90 9.65 1.53; H -1.91 9.64 2.73; B 5.52 1.98 1.53; H 5.52 1.97 2.73; B -5.09 9.20 1.54; H -5.07 9.19 2.74; B 0.29 4.32 1.53; H 0.29 4.32 2.73; B -1.52 6.84 1.50; H -1.54 6.83 2.70; B 12.79 1.45 1.55; H 12.81 1.46 2.75; B 5.76 6.29 1.51; H 5.76 6.31 2.71; B 2.93 3.17 1.55; H 2.91 3.15 2.75; B 2.81 10.15 1.46; H 2.72 10.14 2.66"}}, {"copies": 15, "per_nm²": 11.7, "each_further_copy_eV": {"rev-vdW-DF2": -1.48, "r²SCAN+rVV10": -1.58, "optB88-vdW": -1.3, "RPBE": -1.01, "range": "0.57 eV, 42% of their mean size (0.28 eV without RPBE)", "signs": "agree"}, "mean_of_all_copies_eV": {"rev-vdW-DF2": -1.94, "r²SCAN+rVV10": -2.08, "optB88-vdW": -1.8, "RPBE": -1.55}, "in_rev-vdW-DF2": {"copies_by_their_bonds": {"B to 3 Pt": 15}, "bonds_to_the_slab_Å": {"B–Pt": "2.08 to 2.17"}, "to_the_nearest_other_copy_Å": "2.72 to 2.92", "mean_bader_charge_e": 0.47, "work_function_eV": 5.38, "largest_move_of_a_slab_atom_Å": 0.25, "the_last_copy's_wavenumbers_cm-1": "357 363 591 701 735 2582", "structure_Å": "B 4.90 7.64 1.54; H 4.94 7.67 2.74; B 0.23 4.30 1.55; H 0.18 4.32 2.74; B 8.27 5.04 1.54; H 8.25 5.00 2.73; B 2.51 6.03 1.56; H 2.49 6.06 2.76; B 2.81 3.04 1.56; H 2.80 3.00 2.76; B -1.89 9.71 1.58; H -1.88 9.75 2.77; B -4.26 7.94 1.57; H -4.30 7.93 2.77; B 0.79 8.53 1.54; H 0.83 8.53 2.74; B 5.25 4.80 1.56; H 5.29 4.81 2.76; B 10.23 2.67 1.54; H 10.22 2.72 2.74; B -1.54 6.78 1.58; H -1.52 6.74 2.77; B 5.45 1.93 1.55; H 5.46 1.88 2.75; B 1.51 0.30 1.54; H 1.49 0.33 2.73; B 4.58 10.34 1.54; H 4.62 10.33 2.74; B 7.95 0.85 1.54; H 7.93 0.82 2.74"}}, {"copies": 19, "per_nm²": 14.8, "each_further_copy_eV": {"rev-vdW-DF2": -0.88, "r²SCAN+rVV10": -0.96, "optB88-vdW": -0.63, "RPBE": -0.33, "range": "0.63 eV, 90% of their mean size (0.33 eV without RPBE)", "signs": "agree"}, "mean_of_all_copies_eV": {"rev-vdW-DF2": -1.72, "r²SCAN+rVV10": -1.84, "optB88-vdW": -1.55, "RPBE": -1.29}, "in_rev-vdW-DF2": {"copies_by_their_bonds": {"B to 3 Pt": 19}, "bonds_to_the_slab_Å": {"B–Pt": "2.12"}, "to_the_nearest_other_copy_Å": "2.79 to 2.80", "mean_bader_charge_e": 0.46, "work_function_eV": 5.22, "largest_move_of_a_slab_atom_Å": 0.18, "the_last_copy's_wavenumbers_cm-1": "384 386 588 755 756 2599", "structure_Å": "B 7.70 3.71 1.55; H 7.70 3.70 2.75; B 7.37 6.48 1.55; H 7.38 6.48 2.75; B 4.81 7.59 1.55; H 4.81 7.59 2.75; B 2.24 8.70 1.55; H 2.24 8.70 2.75; B 10.26 2.59 1.55; H 10.26 2.59 2.75; B -2.57 8.15 1.55; H -2.57 8.15 2.75; B 4.49 10.37 1.55; H 4.49 10.37 2.75; B -5.14 9.26 1.55; H -5.13 9.26 2.75; B -2.25 5.37 1.55; H -2.25 5.37 2.75; B 2.56 5.93 1.55; H 2.56 5.93 2.75; B 2.89 3.15 1.55; H 2.89 3.15 2.75; B 8.02 0.93 1.55; H 8.02 0.93 2.75; B 0.00 7.04 1.55; H 0.00 7.04 2.75; B 0.32 4.26 1.55; H 0.32 4.26 2.75; B 5.13 4.82 1.55; H 5.13 4.81 2.75; B -0.32 9.82 1.55; H -0.32 9.82 2.75; B 5.45 2.04 1.55; H 5.45 2.04 2.75; B 0.64 1.48 1.55; H 0.64 1.48 2.75; B 3.21 0.37 1.55; H 3.21 0.37 2.75"}}, {"copies": 22, "per_nm²": 17.1, "mean_of_all_copies_eV": {"rev-vdW-DF2": -1.53, "r²SCAN+rVV10": -1.62, "optB88-vdW": -1.37, "RPBE": -1.12}, "in_rev-vdW-DF2": {"copies_by_their_bonds": {"B to 3 Pt": 15, "B to 1 Pt": 5, "B to 2 Pt": 2}, "bonds_to_the_slab_Å": {"B–Pt": "2.04 to 2.56"}, "to_the_nearest_other_copy_Å": "1.68 to 2.75", "contacts_of_bonding_length_between_copies": {"B–B": 12, "B–H": 2}, "mean_bader_charge_e": 0.36, "work_function_eV": 5.09, "largest_move_of_a_slab_atom_Å": 1.21, "the_last_copy_is_bonded": "B to 2 Pt", "the_last_copy's_wavenumbers_cm-1": "408 535 636 755 958 2605", "structure_Å": "B 3.63 -0.07 2.93; H 3.40 -0.21 4.10; B -1.08 9.36 2.38; H -1.34 8.69 3.35; B -1.62 6.77 1.55; H -1.61 6.66 2.73; B -4.32 7.67 1.83; H -4.50 7.33 2.96; B 0.46 8.63 1.85; H 0.95 7.91 2.66; B 5.05 0.52 2.12; H 6.11 1.04 2.60; B 2.32 0.77 2.06; H 1.31 0.92 2.85; B 6.58 -0.24 2.45; H 7.25 -0.18 3.45; B 8.36 5.13 1.50; H 8.36 5.07 2.69; B 3.77 1.60 2.29; H 3.81 2.58 2.97; B 0.96 5.72 1.45; H 0.99 5.70 2.64; B 5.29 8.87 1.54; H 5.09 8.66 2.69; B -1.25 4.04 1.49; H -1.24 4.04 2.68; B 5.74 6.19 1.49; H 5.67 6.11 2.68; B 3.03 10.16 1.52; H 3.21 10.14 2.70; B 1.30 3.03 1.46; H 1.28 3.11 2.65; B 6.15 3.42 1.47; H 6.18 3.39 2.66; B 8.64 2.36 1.45; H 8.61 2.35 2.65; B 3.53 4.61 1.46; H 3.51 4.66 2.65; B 11.20 1.33 1.55; H 11.11 1.45 2.73; B 3.14 7.32 1.41; H 3.13 7.31 2.61; B -5.13 10.27 2.32; H -5.52 9.81 3.35"}}, {"copies": 28, "per_nm²": 21.8, "mean_of_all_copies_eV": {"rev-vdW-DF2": -1.22, "r²SCAN+rVV10": -1.3, "optB88-vdW": -1.06, "RPBE": -0.83}, "in_rev-vdW-DF2": {"copies_by_their_bonds": {"B to 3 Pt": 11, "B to 2 Pt": 8, "B to 1 Pt": 8, "B to 4 Pt": 1}, "bonds_to_the_slab_Å": {"B–Pt": "1.99 to 2.59"}, "to_the_nearest_other_copy_Å": "1.66 to 2.46", "contacts_of_bonding_length_between_copies": {"B–B": 30, "B–H": 9}, "mean_bader_charge_e": 0.24, "work_function_eV": 4.74, "largest_move_of_a_slab_atom_Å": 1.53, "the_last_copy_is_bonded": "B to 1 Pt", "the_last_copy's_wavenumbers_cm-1": "458 476 740 818 969 2500", "structure_Å": "B 5.52 5.89 1.29; H 5.72 6.13 2.59; B -5.23 10.01 1.97; H -5.40 10.85 2.81; B 8.22 5.30 1.43; H 8.02 5.30 2.61; B 3.09 7.00 2.27; H 3.74 7.65 3.02; B 5.17 4.96 2.85; H 5.90 4.49 3.68; B -2.38 9.00 1.98; H -1.86 9.79 2.73; B 3.34 5.29 2.30; H 4.12 5.33 3.48; B 11.20 1.25 1.39; H 10.96 0.83 2.68; B -2.15 5.55 1.21; H -1.98 5.40 2.49; B 2.42 8.97 1.64; H 2.57 9.51 2.70; B 1.68 2.42 2.27; H 1.70 1.70 3.22; B 7.64 3.50 1.34; H 7.56 3.25 2.50; B -1.28 2.13 2.89; H -1.08 2.29 4.06; B -0.43 7.73 2.41; H -0.29 8.39 3.40; B -0.70 5.82 2.23; H -1.09 6.81 3.02; B 3.79 1.68 1.37; H 3.81 1.23 2.65; B 1.84 5.88 2.96; H 1.77 6.15 4.14; B 10.08 2.60 1.42; H 9.62 2.48 2.70; B 4.69 2.21 2.77; H 4.61 2.55 3.91; B 5.60 1.97 1.30; H 5.88 1.66 2.60; B 1.86 4.29 2.21; H 2.37 3.36 2.95; B 0.31 4.76 3.05; H 0.15 4.32 4.16; B 8.03 0.79 1.25; H 8.03 0.92 2.44; B -0.22 10.02 1.37; H -0.01 10.26 2.51; B 6.88 8.24 2.40; H 6.27 7.80 3.35; B 5.44 9.16 1.62; H 4.68 9.38 2.52; B -3.91 9.23 2.75; H -3.77 9.68 3.86; B -3.54 7.65 2.40; H -3.20 6.93 3.30"}}, {"copies": 29, "per_nm²": 22.5, "mean_of_all_copies_eV": {"rev-vdW-DF2": -1.18, "r²SCAN+rVV10": -1.26, "optB88-vdW": -1.03, "RPBE": -0.8}, "in_rev-vdW-DF2": {"copies_by_their_bonds": {"B to 1 Pt": 11, "B to 3 Pt": 8, "B to 2 Pt": 7, "B to 4 Pt": 3}, "bonds_to_the_slab_Å": {"B–Pt": "2.02 to 2.62"}, "to_the_nearest_other_copy_Å": "1.66 to 2.23", "contacts_of_bonding_length_between_copies": {"B–B": 35, "B–H": 11}, "mean_bader_charge_e": 0.22, "work_function_eV": 4.67, "largest_move_of_a_slab_atom_Å": 1.55, "the_last_copy_is_bonded": "B to 1 Pt", "the_last_copy's_wavenumbers_cm-1": "472 573 675 782 855 2567", "structure_Å": "B 5.35 5.69 1.23; H 5.60 5.95 2.52; B -5.32 9.92 2.21; H -5.58 10.72 3.05; B 7.98 5.27 1.24; H 7.67 5.18 2.39; B 2.94 6.98 2.27; H 3.60 7.62 3.04; B 4.99 4.83 2.81; H 5.67 4.36 3.67; B -2.46 8.80 2.63; H -2.06 9.61 3.45; B 3.18 5.28 2.31; H 3.96 5.30 3.45; B 11.24 1.21 1.36; H 11.00 0.76 2.63; B -2.36 5.56 1.15; H -2.17 5.37 2.45; B 2.53 9.03 1.52; H 2.77 9.59 2.54; B 1.45 2.47 2.13; H 1.44 1.71 3.05; B 7.90 2.90 1.71; H 7.44 3.27 2.74; B -1.29 2.04 2.84; H -0.96 2.17 3.98; B -1.10 7.79 2.39; H -0.53 8.22 3.56; B -0.93 5.79 2.18; H -1.24 6.72 3.09; B 3.57 1.18 1.45; H 3.63 1.06 2.79; B 1.66 5.85 2.94; H 1.59 6.08 4.12; B 9.48 2.29 1.65; H 9.62 2.22 2.97; B 4.45 2.10 2.76; H 4.32 2.50 3.88; B 5.38 1.91 1.34; H 5.67 1.59 2.67; B 1.71 4.30 2.13; H 2.12 3.34 2.87; B 0.13 4.75 2.96; H -0.01 4.26 4.05; B 8.08 1.14 1.39; H 7.77 0.68 2.45; B -0.12 9.61 1.24; H -0.05 9.94 2.52; B 6.70 8.11 2.51; H 6.03 7.60 3.38; B 5.42 9.10 1.67; H 4.58 9.34 2.48; B -4.10 9.01 3.08; H -4.18 9.38 4.23; B -3.71 7.47 2.58; H -3.52 6.59 3.37; B 0.45 8.73 2.93; H 1.12 9.07 3.86"}}], "denser_layers": "With 30 copies PET-MAD's relaxations left no such layer: a copy broke up (41 starts); a copy rose out of contact with the slab (12 starts); one of the slab's atoms left its site (11 starts). DFT didn't try that count. So the last row is where the search ended, and a real layer may saturate before or after it.", "lower_structures": ["In rev-vdW-DF2, with 28 in the cell, a start in which a copy broke up ended 0.62 eV a cell lower, so that layer is at best metastable.", "In rev-vdW-DF2, with 29 in the cell, a start in which a copy broke up ended 2.31 eV a cell lower, so that layer is at best metastable."], "whether_the_methods_agree_on_further_copies": {"margin_eV": 0.05, "on_each_member's_sign": {"agree": 7, "disagree": 0}, "on_each_pair's_order": {"agree": 20, "disagree": 0, "too_close_to_tell": 1}}, "doubts": ["Some of these results are doubtful; see the notes after them."], "notes_on_the_results": {"doubts": ["With 22, 28, 29 in the cell, atoms of the slab move by up to 1.6 Å, which the listed structures don't show. So those energies include a lifting of atoms or a rebuilding of the face, which wasn't searched for itself. They can lie several eV a cell above the lowest, so no further copy's energy is listed between such a row and the next."]}, "run_times": ["a search for a fragment's layers with the learned potential PET-MAD (136 atoms): 3,359 s on 16 vCPUs (Intel Xeon).", "anneals by molecular dynamics, and relaxations with a learned potential, and not DFT, 10 runs (78 to 134 atoms): 95 to 147 s each on one shared H100.", "relaxations with a learned potential, and not DFT, 10 runs (78 to 134 atoms): 1 to 2 s each on one shared H100.", "rev-vdW-DF2 relaxation of a slab in our DFT code, 38 runs (76 to 134 atoms): 73 to 1,065 s each on 16 vCPUs (AMD EPYC, Intel Xeon).", "rev-vdW-DF2 single point on a slab in our DFT code, with a search for lower electronic states, 12 runs (76 to 134 atoms): 26 to 1,735 s each on 16 vCPUs (AMD EPYC, Intel Xeon).", "r²SCAN+rVV10 single point on a slab in our DFT code, with a search for lower electronic states, 11 runs (76 to 134 atoms): 201 to 417 s each on 16 vCPUs (AMD EPYC, Intel Xeon).", "optB88-vdW single point on a slab in our DFT code, with a search for lower electronic states, 11 runs (76 to 134 atoms): 65 to 183 s each on 16 vCPUs (AMD EPYC, Intel Xeon).", "RPBE single point on a slab in our DFT code, with a search for lower electronic states, 11 runs (76 to 134 atoms): 71 to 250 s each on 16 vCPUs (AMD EPYC, Intel Xeon).", "rev-vdW-DF2 force constants of an adsorbate by finite differences in our DFT code, 10 runs (78 to 134 atoms): 305 to 619 s each on 16 vCPUs (AMD EPYC, Intel Xeon)."]}